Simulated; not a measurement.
{"formula": "TlNpBr5", "space_group": "C2/c", "property": "Mössbauer parameters", "of": {"nucleus": "237Np"}, "method": {"name": "r²SCAN", "program": "dft", "known_error": "In our tests its isomer shifts missed 6 measured ones by 6 mm/s on average, of a range of 92."}, "notes": ["The parameters are for atoms at rest. They are calculated with harder PAW data than usual. Velocities are for the γ ray of 59.54 keV. They are calculated without the U, on the structure and in the magnetic order that r²SCAN+U gave. The coupling is eQVzz, for the ground level's tabulated quadrupole moment Q of +3886 mb (Stone, IAEA, INDC(NDS)-0833, 2021).", "The isomer shift is against NpAl₂, from the density at the nucleus by a straight line that is fitted to the measured shifts of 6 sites. So few sites, of which only one is in a metal, make the known error itself unsure. The one of Np(VI) was missed by 16 mm/s when it was left out of the fit. We haven't compared this nucleus's calculated couplings with measured ones.", "Spin–orbit coupling is left out, which can move the gradients at and beside Tl and Np. In our tests it moved some heavy elements' by next to nothing, and Bi's in Bi₂Se₃ by over half.", "The gradients are those of the magnetic state, whose order, uneven filling of the orbitals or slight distortion can give a site a gradient or an asymmetry that the structure's symmetry forbids.", "The remaining notes are on the crystal's structure and ground state.", "The ground state's moments on neptunium are the spins alone, without the orbital moments that spin–orbit coupling brings. The real moments on neptunium, and their order, may be quite different, or they may vanish.", "r²SCAN+U can choose the wrong magnetic order, or give one to a crystal that really has none."], "caution": "The crystal's structure or ground state is in some doubt; see the notes after the results.", "values": {"sites": {"Np": {"isomer_shift_mm_per_s": 0, "quadrupole_coupling_mm_per_s": null}}}, "structure": {"cell": {"a": 12.548, "b": 8.569, "c": 11.223, "beta": 113.8}, "sites": [["Tl", "4e", 0, 0.4751, 0.25], ["Np", "4a", 0, 0, 0], ["Br", "4e", 0, 0.0746, 0.25], ["Br", "8f", 0.0901, 0.2938, 1.0069], ["Br", "8f", 0.2166, 0.1209, 0.6228]], "relaxed_in": "r²SCAN+U (U = 1 eV on Np)", "starting_structure": "a calculated one from the Alexandria database"}, "ground_state": {"method": "r²SCAN+U", "program": "dft", "energy_above_hull_meV_per_atom": 44, "magnetic_order": "ferromagnetic", "kind_of_order_is_decided_in_this_method": false}, "notes_on_the_results": {"notes": ["At Np the calculation gives a quadrupole coupling eQVzz of +52.38 mm/s, from Vzz = +26.8 towards a neighbouring Br and η = 0.20, with Vzz in 10²¹ V/m².", "No quadrupole coupling is given as a value, since the f shell may be partly filled, and this calculation can't be relied on for which of its orbitals are filled.", "No hyperfine field is given, since at Np it usually comes mostly from the 5f electrons' orbital moment, which needs spin–orbit coupling.", "The remaining notes are on the crystal's structure and ground state.", "The magnetic order is undecided, since the lowest states are too close to rank with confidence.", "The gap depends on the order: in r²SCAN+U and on the same k-points, another state, with opposed spins and no net moment, has a gap that is 0.19 eV wider.", "The electrons with a U may settle in several states, and this is the lowest that a search found in this cell."]}, "run_times": {"this_property": ["r²SCAN single point (14 atoms, 18 k-points, spin-polarised): 88 s on 4 vCPUs (Intel Xeon).", "r²SCAN single point (14 atoms, 75 k-points, spin-polarised): 80 s on 16 vCPUs (Intel Xeon).", "r²SCAN single point with electric field gradients (14 atoms, 75 k-points, spin-polarised, 800 eV cutoff): 4.4 min on 16 vCPUs (Intel Xeon).", "Together these used 98 vCPU-minutes."]}}